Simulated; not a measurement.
{"formula": "Cd(OH)Br", "space_group": "P6_3mc", "property": "one free layer's structure and bands, and the energy to peel it off the crystal", "method": {"name": "r²SCAN+rVV10", "program": "dft", "known_error": "In our tests its exfoliation energies lay within the wide scatter of measurements for three crystals and 35% under the one measurement for a fourth, the gaps of 11 monolayers were on average a fifth narrower than tunnelling spectra give on a substrate (which itself narrows them), and the ionisation energies of three dichalcogenides were within 0.15 eV of the usual values on a substrate, so that with the narrow gaps their affinities came out 0.4 to 0.6 eV too large, while wide-gap BN's ionisation energy was 1.5 eV too small."}, "notes": ["The layers touch through hydrogen atoms and may be held by hydrogen bonds, which hold none of the crystals in our tests.", "A layer's two faces differ, and the crystal's layers all point one way, so the free layer's energy includes that of the field across it, which the crystal lacks.", "The layer is polar, so its ionisation energies and affinities are for its lower face and then its upper one, by the heights in its structure.", "The layer's values leave out spin–orbit coupling.", "The shortest contact between the crystal's layers is H–Br.", "The layer was relaxed with about 14 Å of vacuum between its images, keeping its symmetry, and wasn't tested for distortions or unstable vibrations. Its cell is converged to about 0.3% by its stress, with any steps made between relaxations in fixed cells.", "The space group and the ground state are the bulk crystal's, as are the sizes of the errors in the later notes, though their warnings about the method hold for the layer too.", "The remaining notes are on the crystal's structure and ground state.", "The gap of an oxide of Zn, Cd, In or tetravalent Sn in r²SCAN+rVV10 is often half the real one."], "caution": "Some of these results are doubtful; see the notes after them.", "values": {"exfoliation_energy_meV_per_Å2": 45.0, "exfoliation_energy_meV_per_atom": 137, "exfoliation_energy_without_relaxing_the_layer_meV_per_Å2": 65.8, "layer_band_gap_eV": 2.14, "layer_gap_is_direct": true, "layer_valence_top_at": "Γ", "layer_conduction_bottom_at": "Γ", "layer_ionisation_energy_eV": [7.23, 3.64], "layer_electron_affinity_eV": [5.1, 1.51], "layer_step_in_vacuum_level_eV": 3.59, "layer_magnetic_order": "none", "layer_thickness_between_outermost_nuclei_Å": 3.66, "layer_strain_when_freed_percent": -0.8, "layer_spacing_in_the_crystal_Å": 5.25, "shortest_contact_between_layers_Å": 2.75}, "structure": {"free_layer": {"layer_group_in_its_standard_setting": "p3m1", "cell": {"a": 3.724, "b": 3.724, "gamma": 120.0}, "columns": ["element", "x", "y", "height_Å"], "atoms": [["Cd", 0.6667, 0.3333, -0.15], ["O", 0.0, 0.0, 0.867], ["H", 0.0, 0.0, 1.83], ["Br", 0.3333, 0.6667, -1.83]], "relaxed_in": "r²SCAN+rVV10"}, "bulk_crystal": {"cell": {"a": 3.753, "c": 10.493}, "sites": [["Cd", "2b", "1/3", "2/3", 0], ["O", "2a", 0, 0, 0.0702], ["H", "2a", 0, 0, 0.1627], ["Br", "2b", "1/3", "2/3", 0.324]], "relaxed_in": "r²SCAN+rVV10", "starting_structure": "a calculated one, made by putting other elements into a structure from the Materials Project or the Crystallography Open Database and relaxing it with the learned potential PET-OMat"}}, "ground_state": {"method": "r²SCAN+rVV10", "program": "dft", "energy_above_hull_meV_per_atom": 17, "magnetic_order": "none"}, "notes_on_the_results": {"notes": ["Where the edges lie is less sure than the gap, since other valleys may come close.", "The layer's gap in HSE06 isn't given, since that is set up only for a layer with a gap of its own whose two faces' vacuum levels differ by under 0.5 eV.", "The remaining notes are on the crystal's structure and ground state.", "The crystal lies 17 meV per atom above another structure of this formula, one from our own calculations in space group P2_1/c."]}, "run_times": {"this_property": ["r²SCAN+rVV10 single point, 7 runs: from 5 s (4 atoms, 36 k-points, cell with vacuum) to 15 s (8 atoms, 108 k-points) on 4 vCPUs (Intel Xeon), summing to 61 s.", "r²SCAN+rVV10 relaxation in a fixed cell, 4 runs: from 9 s (4 atoms, 36 k-points, cell with vacuum, 5 steps) to 15 s (8 atoms, 108 k-points, 4 steps) on 4 vCPUs (Intel Xeon), summing to 44 s.", "r²SCAN+rVV10 single point with band energies, 2 runs (4 atoms, 36 k-points, cell with vacuum): 7 s (bands at 38 k-points) and 7 s (bands at 6 k-points) on 4 vCPUs (Intel Xeon).", "Together these used 7.9 vCPU-minutes."]}}